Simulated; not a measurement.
{"formula": "SrB2S4", "space_group": "P2_1/c", "property": "lattice thermal conductivity", "of": {"temperature_K": 600}, "method": {"name": "the phonons' Boltzmann equation with three-phonon, four-phonon and isotope scattering, and wave-like tunnelling between branches, on forces from r²SCAN", "program": "The DFT code, phono3py 4.13 and FourPhonon 1.3, with our own scripts for the force constants", "known_error": "In our test of r²SCAN near 300 K on 44 crystals that are bonded in three dimensions, it lay typically 13% above single crystals' measured values and 50% above polycrystals', and one in ten was off by a factor of 2."}, "notes": ["The conductivity is a mean over directions, for the perfect lattice as it is at 0 K, whether or not that survives to this temperature.", "The force constants were fitted to the forces in 70 randomly displaced supercells, with Born charges found by perturbation theory with r²SCAN.", "The strongest bonds set the cubic forces' share, which says little of a loosely held atom.", "The carriers' medians are weighted by the heat that each mode carries, and that of the free path needn't be the product of the other two. These medians follow whichever modes still carry the heat, so more scattering can raise them.", "The carriers' speed along a direction is only its part that way, and the figures that name no direction are of the mean.", "Branches are counted from the lowest at each wavevector.", "The phonons' mesh has 189 wavevectors, and a listed mode's share of the heat is that of all its equivalent wavevectors together. The modes nearest Γ also stand for the longer waves that the mesh misses, so their shares, and those of the lowest frequencies, depend on the mesh.", "Tunnelling between branches is in the conductivity, and is left out of the shares of the heat and of the medians.", "The grains' walls are taken to scatter every phonon. The values by axis within one grain have the bulk crystal's tunnelling.", "An element's sites are numbered in the order in which the structure lists them.", "Wavevectors q are in the reciprocal axes of the conventional cell.", "The remaining notes are on the crystal's structure and ground state.", "The gap in r²SCAN is typically 20 to 30% too narrow, by our tests."], "values": {"conductivity_W_per_m_K": 1.3, "conductivity_by_axis_W_per_m_K": {"a": 0.96, "b": 1.3, "c": 1.6}, "principal_conductivities_W_per_m_K": [0.77, 1.3, 1.6], "isotopically_pure_conductivity_W_per_m_K": 1.3, "conductivity_in_100_nm_grains_W_per_m_K": 1.1, "conductivity_by_axis_within_one_100_nm_grain_W_per_m_K": {"a": 0.81, "b": 1.3, "c": 1.4}, "frequency_below_which_heat_is_carried_in_100_nm_grains_cm-1": {"50%": 59, "90%": 322}, "percent_of_heat_by_the_lowest_three_branches_in_100_nm_grains": 47, "lattice_thermal_diffusivity_mm2_per_s": 0.62, "isochoric_heat_capacity_MJ_per_m3_K": 2.02, "heat_carriers": {"median_free_path_nm": 7.5, "median_speed_km_per_s": 2.3, "median_lifetime_ps": 3.3, "percent_of_heat_capacity_that_carries_half_the_heat": 0.86}, "heat_carriers_along_the_best_direction": {"median_speed_km_per_s": 1.9, "median_lifetime_ps": 3.0, "percent_of_heat_capacity_that_carries_half_the_heat": 0.83}, "heat_carriers_along_the_worst_direction": {"median_speed_km_per_s": 1.9, "median_lifetime_ps": 7.1, "percent_of_heat_capacity_that_carries_half_the_heat": 0.2}, "frequency_below_which_heat_is_carried_cm-1": {"50%": 50, "90%": 318}, "percent_of_heat_by_frequency_cm-1": {"0 to 50": 51, "50 to 100": 18, "100 to 150": 5, "150 to 200": 4, "200 to 250": 5, "250 to 300": 4, "300 to 350": 8, "over 350": 5}, "percent_of_heat_by_branch": {"1": 20, "2": 18, "3": 16, "4": 5, "5": 3, "6": 2, "7 to 84": 37}, "modes_that_carry_the_most_heat": [{"branch": 3, "at": "q = (0, 0, 1/9)", "equivalent_wavevectors": 2, "frequency_cm-1": 35, "speed_km_per_s": 5.0, "lifetime_ps": 15, "percent_of_heat": 5.3}, {"branch": 3, "at": "q = (1/7, 0, 0)", "equivalent_wavevectors": 2, "frequency_cm-1": 39, "speed_km_per_s": 4.9, "lifetime_ps": 8.7, "percent_of_heat": 3.6}, {"branch": 3, "at": "q = (1/7, 0, −1/9)", "equivalent_wavevectors": 2, "frequency_cm-1": 45, "speed_km_per_s": 4.7, "lifetime_ps": 7.9, "percent_of_heat": 3.0}, {"branch": 1, "at": "q = (0, 0, 1/9)", "equivalent_wavevectors": 2, "frequency_cm-1": 17, "speed_km_per_s": 3.0, "lifetime_ps": 24, "percent_of_heat": 2.9}, {"branch": 2, "at": "q = (0, 0, 1/9)", "equivalent_wavevectors": 2, "frequency_cm-1": 20, "speed_km_per_s": 3.3, "lifetime_ps": 16, "percent_of_heat": 2.5}, {"branch": 2, "at": "q = (0, 1/3, 1/9)", "equivalent_wavevectors": 4, "frequency_cm-1": 35, "speed_km_per_s": 3.1, "lifetime_ps": 6.8, "percent_of_heat": 2.0}, {"branch": 2, "at": "q = (1/7, 1/3, 0)", "equivalent_wavevectors": 4, "frequency_cm-1": 34, "speed_km_per_s": 2.8, "lifetime_ps": 8.0, "percent_of_heat": 1.9}, {"branch": 2, "at": "q = (1/7, 1/3, −1/9)", "equivalent_wavevectors": 4, "frequency_cm-1": 37, "speed_km_per_s": 2.9, "lifetime_ps": 7.1, "percent_of_heat": 1.9}], "heat_capacity_weighted_anharmonic_linewidth_percent_of_frequency": 3.6, "cubic_forces_at_classical_thermal_displacements_percent_of_harmonic": 21, "four_phonon_percent_of_heat_carrying_phonons_scattering": 14, "tunnelling_percent_of_conductivity": 30}, "structure": {"cell": {"a": 6.512, "b": 14.204, "c": 6.12, "beta": 109.98}, "sites": [["Sr", "4e", 0.1889, 0.1032, 0.3043], ["B", "4e", 0.2709, 0.7278, 0.8202], ["B", "4e", 0.4657, 0.5839, 0.5689], ["S", "4e", 0.0857, 0.7389, 0.0062], ["S", "4e", 0.2673, 0.0075, 0.8563], ["S", "4e", 0.3708, 0.5998, 0.8301], ["S", "4e", 0.4724, 0.1957, 0.0609]], "relaxed_in": "r²SCAN", "starting_structure": "a measured one from the Crystallography Open Database"}, "ground_state": {"method": "r²SCAN", "program": "dft", "energy_above_hull_meV_per_atom": 0, "magnetic_order": "none"}, "notes_on_the_results": {"notes": ["The direction of the lowest principal value lies 8° from the normal to b and c.", "The conductivity would be 13% higher without four-phonon scattering, and unchanged in the relaxation-time approximation.", "Our own correction for the longest sound waves, which phono3py's mesh samples poorly, gives 11% of the conductivity.", "Tunnelling isn't calculated again for the mean values without four-phonon scattering, with one isotope of each element and in grains, but is held at 0.37 W/(m K).", "By the fitted force constants, the lowest optical mode at Γ is 48 cm⁻¹, with 48% of its kinetic energy on S (17% on S4 and 16% on S1) and 46% on Sr; and the lowest mode of the waves that double the cell, at q = (0, 1/2, 0), is 28 cm⁻¹, with 52% of its kinetic energy on S (14% on S4 and 14% on S1) and 39% on Sr. Under 40 cm⁻¹ the fit can be off by tens of cm⁻¹, and can hide a weak instability.", "A separate calculation of its harmonic spectrum, by frozen waves, found no imaginary mode at its own wavevectors."]}, "run_times": {"this_property": ["Drawing of randomly displaced supercells: 2 s on 4 vCPUs (Intel Xeon).", "r²SCAN single point, 74 runs: from 8 s (84 atoms, 3 k-points) to 53 s (140 atoms, 8 k-points) on 16 vCPUs, summing to 31 min.", "r²SCAN DFPT permittivity and Born charges with their ground state (28 atoms, 20 k-points, 80-point k-mesh for the density and further k-points of its own for the field's response): 1.7 min on 16 vCPUs (AMD EPYC).", "phono3py and FourPhonon, phonon Boltzmann transport with three-phonon scattering and randomly sampled four-phonon processes, after a fit of force constants to given forces (28 atoms, 189 three-phonon q-points): 9.9 min on 16 vCPUs (AMD EPYC).", "Together these used 11 vCPU-hours."]}}